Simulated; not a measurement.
{"formula": "K3FeSe3", "space_group": "P2_1/c", "property": "altermagnetism and spin splitting", "method": {"name": "r²SCAN+rVV10", "program": "dft", "known_error": "Its classing of a given order agreed with a second analysis for all 137 antiferromagnets in our tests, so it is as sure as the calculated order and structure."}, "notes": ["The remaining notes are on the crystal's structure and ground state.", "Without a U, the gap in r²SCAN+rVV10 of a compound with moments on an open d shell can be several times too narrow.", "r²SCAN+rVV10 can choose the wrong magnetic order, or give one to a crystal that really has none."], "values": {"is_altermagnet": false, "largest_spin_moment_within_a_sphere_μB": 3.53, "best_other_order_less_best_altermagnet_meV_per_magnetic_atom": -212}, "structure": {"cell": {"a": 7.99, "b": 12.691, "c": 10.376, "beta": 127.42}, "sites": [["K", "4e", 0.1197, 0.1282, 0.4791], ["K", "4e", 0.149, 0.0786, 0.8948], ["K", "4e", 0.3771, 0.6871, 0.5833], ["Fe", "4e", 0.4377, 0.0581, 0.346], ["Se", "4e", 0.1413, 0.1723, 0.1874], ["Se", "4e", 0.3475, 0.6157, 0.8748], ["Se", "4e", 0.3725, 0.5531, 0.2615]], "relaxed_in": "r²SCAN+rVV10", "starting_structure": "a measured one from the Crystallography Open Database"}, "ground_state": {"method": "r²SCAN+rVV10", "program": "dft", "energy_above_hull_meV_per_atom": 0, "magnetic_order": "antiferromagnetic"}, "notes_on_the_results": {"notes": ["In the calculated order, spins are opposed in all of the Fe–Fe pairs at 3.08 Å. The real crystal's pattern can be another.", "It isn't an altermagnet, since a translation takes one spin's atoms to the other's, which makes the two spins' bands the same at every k-point. Of the orders that were searched, the best altermagnet lies 212 meV per Fe higher. That compares the best order of each sort on the structure and k-points of the search's rougher runs, and so leaves out what each gains by relaxing."]}}